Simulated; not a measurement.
{"formula": "C10H8MnO6", "space_group": "C2/c", "property": "lattice thermal conductivity", "of": {"temperature_K": 300}, "method": {"name": "the phonons' Boltzmann equation with three-phonon, four-phonon and isotope scattering but none by spins, and wave-like tunnelling between branches, on forces from r²SCAN+rVV10", "program": "The DFT code, phono3py 4.13 and FourPhonon 1.3, with our own scripts for the force constants", "known_error": "In our tests near 300 K, some in PBEsol, crystals that were too anharmonic for this method or had imaginary modes came out at 0.3 to 4 times the measured value."}, "notes": ["The forces are those of the antiferromagnetic state that was calculated, at 0 K. Heat that the spins carry is left out, and so is their scattering of phonons. That scattering would lower the lattice's part, above all where the spins are disordered. In our test at 300 K, MnF₂, MnO and MnTe, and NiO and Fe₂O₃ with a U, came out at 0.7 to 1.4 times their measured conductivities, but Cr₂O₃ at 3.4 times.", "An element's sites are numbered in the order in which the structure lists them.", "Wavevectors q are in the reciprocal axes of the conventional cell.", "The remaining notes are on the crystal's structure and ground state.", "Without a U, the gap in r²SCAN+rVV10 of a compound with moments on an open d shell can be several times too narrow.", "r²SCAN+rVV10 can choose the wrong magnetic order, or give one to a crystal that really has none."], "caution": "Some of these results are doubtful; see the notes after them.", "structure": {"cell": {"a": 16.601, "b": 8.506, "c": 7.215, "beta": 98.23}, "sites": [["Mn", "4e", 0, 0.0892, 0.25], ["H", "8f", 0.0469, 0.3945, 0.0245], ["H", "8f", 0.1336, 0.5066, 0.1258], ["H", "8f", 0.1465, 0.3256, 0.006], ["H", "8f", 0.2453, 0.1019, 0.7907], ["C", "8f", 0.1011, 0.1282, 0.6085], ["C", "8f", 0.1092, 0.3889, 0.0947], ["C", "8f", 0.1759, 0.1952, 0.5478], ["C", "8f", 0.1767, 0.2787, 0.3794], ["C", "8f", 0.2492, 0.168, 0.6644], ["O", "8f", 0.0313, 0.1619, 0.5206], ["O", "8f", 0.1051, 0.3041, 0.2648], ["O", "8f", 0.1093, 0.0363, 0.747]], "relaxed_in": "r²SCAN+rVV10", "starting_structure": "a measured one from the Crystallography Open Database"}, "values": {"conductivity_W_per_m_K": null}, "ground_state": {"method": "r²SCAN+rVV10", "program": "dft", "energy_above_hull_meV_per_atom": 239, "magnetic_order": "antiferromagnetic"}, "notes_on_the_results": {"notes": ["The conductivity isn't settled, since the calculation gives its phonons a mean width of 39.9% of their frequencies, counting none as over 100%, which is too wide for the method, whose limit is 8%. That width may be the method's error, since the crystal has stiff bonds, with phonons up to 3208 cm⁻¹, and where such bonds swing, as in a molecular ion, this method can overstate four-phonon scattering. Without four-phonon scattering, whose calculated rates are unsure once they are so high, the mean width would be 4.3%. The fitted force constants give no imaginary phonon.", "The solution itself came to 2.80 W/(m K), as a mean over directions. That and the figures below may be far off, and count as no values. In our tests, crystals that were too anharmonic mostly came out at 0.4 to 0.9 times their measured conductivities, but CuI at 4 times. The force constants were fitted to the forces in 70 randomly displaced supercells, with Born charges found by perturbation theory with PBEsol+U, on the crystal as relaxed in that, with a U of 3.9 eV on Mn.", "By direction, the solution came to 3.49 W/(m K) along a, 2.55 along b and 2.56 along c, and its principal values are 2.13, 2.55 and 3.74. The lowest lies 23° from the normal to a and b.", "The heat capacity is 1.73 MJ/(m³ K). In displacements as large as classical thermal motion's, the cubic forces are 12% of the harmonic ones. The strongest bonds set that figure, which says little of a loosely held atom. Over all the modes, most of which carry little heat, the phonons' widths are on average 39.9% of their frequencies, and would be 4.3% without four-phonon scattering. Four-phonon collisions make 61% of the scattering of those that carry the heat.", "Half of the heat is carried by phonons below 35 cm⁻¹, and nine tenths below 169, in a spectrum that reaches 3208 and whose widest gap runs from 1635 to 3008. Half is carried by free paths of over 1.6 nm, in modes that hold 0.91% of the heat capacity. Half is carried by phonons that are faster than 1.8 km/s, and half by those that live longer than 0.78 ps. These medians follow whichever modes still carry the heat, so more scattering can raise them.", "By frequency, in steps of 50 cm⁻¹ from zero, the shares of the heat are 62, 20, 6, 3, 1, 1 and 2%, with 5% above 350. By branch, counted from the lowest at each wavevector, the first 6 carry 19, 25, 13, 9, 3 and 5%, and the other 144 together 26%.", "These are the 8 modes with the largest shares of the heat on this mesh of 90 wavevectors, each with its number of equivalent wavevectors, its frequency, speed and lifetime, and their joint share: branch 3 at q = (0, 0, 1/5), ×2, 24 cm⁻¹, 2.6 km/s, 2.9 ps, 6.9%; branch 2 at q = (1/3, 1/3, 0), ×4, 28 cm⁻¹, 1.9 km/s, 1.9 ps, 6.1%; branch 2 at q = (0, 1/3, 0), ×2, 30 cm⁻¹, 2.1 km/s, 2.2 ps, 5.3%; branch 1 at q = (1/3, 0, 0), ×2, 14 cm⁻¹, 2.4 km/s, 2.8 ps, 3.5%; branch 4 at q = (0, 1/3, 1/5), ×4, 45 cm⁻¹, 2.3 km/s, 0.78 ps, 3.0%; branch 1 at q = (0, 1/3, 1/5), ×4, 21 cm⁻¹, 1.8 km/s, 1.2 ps, 2.9%; branch 1 at q = (1/3, 1/3, −1/5), ×4, 21 cm⁻¹, 1.8 km/s, 1.3 ps, 2.9%; branch 4 at q = (1/3, 1/3, 0), ×4, 51 cm⁻¹, 1.8 km/s, 1.0 ps, 2.6%. The modes nearest Γ also stand for the longer waves that the mesh misses, so their shares, and those of the lowest frequencies, depend on the mesh. The four-phonon rates are sampled at random, so the lifetime and share of a mode that is scattered mostly that way can be far off.", "It would be 11% higher without four-phonon scattering, the same with one isotope of each element, and the same by relaxation times, which treat every collision as resisting the flow. Tunnelling between modes gives 97% of it, or 2.7 W/(m K), which is left out of the shares of the heat above. In grains of 100 nm, whose walls scatter every phonon, it is 2.80 W/(m K), or 100% as much. That includes 2.7 W/(m K) of tunnelling, which was calculated again with the walls' scattering added to the modes' widths. Of the heat in those grains, tunnelling aside, half is carried below 35 cm⁻¹ and nine tenths below 172, and the lowest three branches carry 56%. With tunnelling, the conductivity within such a grain is 3.48 W/(m K) along a, 2.55 along b and 2.56 along c. Tunnelling isn't calculated again for the mean values without four-phonon scattering and with one isotope of each element, but is held at 2.7 W/(m K).", "By the fitted force constants, the lowest optical mode at Γ is 54 cm⁻¹, with 53% of its kinetic energy on C (30% on C2), 25% on O (14% on O2), 12% on Mn and 10% on H; and the lowest mode of the waves that double the cell, at q = (1/2, 1/2, 1/2), is 23 cm⁻¹, with 54% of its kinetic energy on C (16% on C2 and 11% on C4) and 32% on O (15% on O2). Under 40 cm⁻¹ the fit can be off by tens of cm⁻¹, and can hide a weak instability. A mode can be low because its atoms are heavy, so these shares needn't show which atom is held most loosely.", "At 300 K its phonons are strongly damped. Heat then also shifts their frequencies, which is left out, and can change the value by a third or more. The widths and the four-phonon share may be too high, and the conductivity too low, since the crystal has stiff bonds, with phonons up to 3208 cm⁻¹, and where such bonds swing, as in a molecular ion, this method can overstate four-phonon scattering. Hydrogen's zero-point motion is large, and its effect on the force constants is left out. In our test, r²SCAN gave LiH 1.5 times its measured conductivity, and NaH 3 times a pressed pellet's.", "In its harmonic spectrum, by frozen waves, a mode at Γ or on the zone's boundary is too soft, beside the calculation's noise, to be sure of its frequency or that it's real."]}, "run_times": {"this_property": ["Drawing of randomly displaced supercells: 9 s on 4 vCPUs (Intel Xeon).", "r²SCAN+rVV10 single point, 74 runs (spin-polarised): from 15 s (150 atoms, 4 k-points) to 2.6 min (250 atoms, 12 k-points) on 16 vCPUs, summing to 49 min.", "PBEsol+U single point, 2 runs (50 atoms, spin-polarised): 15 s (24 k-points) and 23 s (80 k-points) on 16 vCPUs (AMD EPYC).", "PBEsol+U relaxation, 2 runs (50 atoms, 24 k-points, spin-polarised): 13 s (2 steps) and 53 s (15 steps) on 16 vCPUs (AMD EPYC).", "PBEsol+U single point with band energies, 2 runs (50 atoms, 80 k-points, spin-polarised): 37 s (bands at 6 k-points) and 45 s (bands at 49 k-points) on 16 vCPUs (AMD EPYC).", "PBEsol+U DFPT permittivity and Born charges with their ground state (50 atoms, 36 k-points, further k-points of its own for the field's response, spin-polarised): 63 s on 16 vCPUs (AMD EPYC).", "phono3py and FourPhonon, phonon Boltzmann transport with three-phonon scattering and randomly sampled four-phonon processes, after a fit of force constants to given forces (50 atoms, 90 three-phonon q-points): 25 min on 16 vCPUs (AMD EPYC).", "Together these used 21 vCPU-hours."]}}